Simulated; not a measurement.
{"conductor": "Rh (fcc)", "boundary": "Σ5 (310)[001] symmetric tilt boundary", "disorientation_deg": 36.9, "guest": "O", "series": ["The resistance that guests add to the Σ5 (310)[001] symmetric tilt boundary of Rh (fcc)", "The resistance that O adds to conductors' grain boundaries"], "method": "Landauer transmission at zero bias between two semi-infinite perfect crystals, from plane-wave PAW DFT in our DFT code, in r²SCAN, PBEsol and LAK (the meta-GGA of Lebeda, Aschebrock and Kümmel), all on one structure. The junction's potential comes from a slab of 81 atoms, with about 15 Å or more of each crystal, k-points that span 38 Å or more, a Gaussian smearing of 0.1 eV and no search for lower electronic states. Each crystal's potential comes from a bulk run of its own. The plane waves fade out smoothly around 540 eV in r²SCAN, 510 eV in PBEsol and 570 eV in LAK. The conductance per area, G, is averaged over the electrons' energies at 300 K, with the atoms at rest, and is summed over 551 inequivalent k-points in r²SCAN, which the program refined. With G₁ and G₂ the perfect crystals' ballistic conductances, the specific resistance is 1/G − (1/G₁ + 1/G₂)/2, a formula that takes the arriving electrons' directions to be randomised. 1 fΩ m² is 10⁻¹⁵ Ω m². Those sizes and methods are of the cell with 4.38 guests per nm². The clean boundary has the same cutoffs, in its own repeat.", "structure_found_by": "The clean boundary is flat, ordered and at 0 K. 3,467 trials on interatomic potentials, ranked by the learned potential PET-MAD, proposed its forms. r²SCAN relaxed the best in a periodic bicrystal, whose boundaries are about 12 Å apart, and this is the lowest that ended soundly, or the simplest that ties with it. It was then set between two perfect crystals at r²SCAN's lattice, which were held at the offset of that bicrystal's grains, and r²SCAN relaxed the 18 Å between them again, in a slab with about 7 Å or more of each. At 1.09 guests per nm², a learned potential proposed the guest's sites, r²SCAN relaxed 7 of them, and the lowest sound one was taken. Each denser cell starts from that site in a smaller repeat, with no new search, so it needn't be the lowest form at its coverage, and whether it would form wasn't calculated. Every cell was relaxed as a bicrystal with guests at one of its two boundaries, whose grains could part and slide, and then between perfect crystals as the clean one was. The guests are an ordered array, and not a random one. The dilute guest had no moment over 0.1 μB, so no cell has spin.", "tests": "On 15 ordered grain boundaries in 11 conductors, 25 Å of each crystal in the slab changed the resistance by at most 0.5%. Relaxing a region about 10 Å thicker around each of those boundaries changed its resistance by at most 2%. As a second code, SIESTA with TBtrans repeated 200 of our smaller ordered boundaries in PBEsol, on the same structures and by the same formula. Of those, 95 had a guest, and 183 were drawn at random. It gave no result on 2 more. Our DFT code's whole resistance differed from SIESTA's by a median 1.3%, and by at most 20%. In seven null tests, in which the guest was the host's own atom in a shaken supercell, the resistance came within 1.5% of the clean boundary's, and our margin for a real change is twice that. Without the refined run, what the guests add in the main method moved by a median 0.2% of the clean boundary's resistance, and by at most 3%, in 51 cells of 19 cases. A null test at copper's coherent twin was then 3.6% off, so without that run the margin is 7% at a boundary that reflects under a tenth.", "lab_check": "We found no usable measurement of what a known amount of an impurity adds to a boundary's resistance. On elemental metals' clean boundaries this method missed its lab check, as in earlier studies, since real polycrystals resisted up to several times as much.", "the_dilute_site": {"about": "In r²SCAN, PBEsol and RPBE, on r²SCAN's structures, scaled to each method's lattice, at a fixed length and at 0 K. A negative energy favours the boundary over the guest's lowest site in the bulk. In 20 tests, twice the area moved such an energy by about 0.04 eV on average (3 to 6% of the mean size), and by 0.2 eV at most. The lab check above isn't of these energies.", "sort": "an added atom", "distance_from_the_boundary's_plane_A": 0.38, "segregation_energy_eV": {"r²SCAN": -1.35, "PBEsol": -1.53, "RPBE": -1.27}}, "by_coverage": [{"guests_per_nm2": 1.09, "guests'_spacing_along_their_rows_and_between_those_A": [9.7, 9.5], "doubts": ["Some of these results are doubtful; see the notes after them."], "results": {"r²SCAN": {"specific_resistance_fOhm_m2": 0.526, "conductance_per_fOhm_m2": 1.054, "perfect_crystal's_ballistic_conductance_per_fOhm_m2": 2.36, "percent_of_channels_reflected": 55.4, "program's_estimate_of_the_k_sum's_error_in_the_conductance_percent": 0.9}, "PBEsol": {"specific_resistance_fOhm_m2": 0.538, "conductance_per_fOhm_m2": 1.038, "perfect_crystal's_ballistic_conductance_per_fOhm_m2": 2.35, "percent_of_channels_reflected": 55.9, "program's_estimate_of_the_k_sum's_error_in_the_conductance_percent": 1.0}, "LAK": {"specific_resistance_fOhm_m2": 0.51, "conductance_per_fOhm_m2": 1.075, "perfect_crystal's_ballistic_conductance_per_fOhm_m2": 2.38, "percent_of_channels_reflected": 54.9, "program's_estimate_of_the_k_sum's_error_in_the_conductance_percent": 0.9}}, "clean_boundary's_specific_resistance_fOhm_m2": {"r²SCAN": 0.525, "PBEsol": 0.543, "LAK": 0.502}, "added_resistance_fOhm_m2": {"r²SCAN": 0.001, "PBEsol": -0.005, "LAK": 0.008}, "added_as_percent_of_the_clean": {"r²SCAN": 0, "PBEsol": -1, "LAK": 2}, "agreement": "The change is within our margin of 3% in every method.", "in_r²SCAN": {"guest's_neighbours_within_1.25_times_its_shortest_bonds_A": {"Rh": [1.96, 1.98, 2.0, 2.03]}, "widening_over_the_clean_boundary_A": 0.07, "grains'_slide_from_the_start_A": 0.14, "largest_change_in_a_distance_under_3.5_A_from_the_start_A": 0.11, "guest's_Bader_charge_e": -0.87}, "notes_on_the_results": {"doubts": ["In r²SCAN and PBEsol and LAK this cell or the clean one lacks the second, refined self-consistent run, so their difference is less sure.", "In the transmission's longer slab r²SCAN leaves a force of 0.12 eV/Å on a relaxed atom."]}}, {"guests_per_nm2": 4.38, "guests'_spacing_along_their_rows_and_between_those_A": [3.8, 6.0], "doubts": ["Some of these results are doubtful; see the notes after them."], "results": {"r²SCAN": {"specific_resistance_fOhm_m2": 0.562, "conductance_per_fOhm_m2": 1.016, "perfect_crystal's_ballistic_conductance_per_fOhm_m2": 2.37, "percent_of_channels_reflected": 57.1, "program's_estimate_of_the_k_sum's_error_in_the_conductance_percent": 0.9}, "PBEsol": {"specific_resistance_fOhm_m2": 0.557, "conductance_per_fOhm_m2": 1.017, "perfect_crystal's_ballistic_conductance_per_fOhm_m2": 2.35, "percent_of_channels_reflected": 56.7, "program's_estimate_of_the_k_sum's_error_in_the_conductance_percent": 0.9}, "LAK": {"specific_resistance_fOhm_m2": 0.563, "conductance_per_fOhm_m2": 1.018, "perfect_crystal's_ballistic_conductance_per_fOhm_m2": 2.38, "percent_of_channels_reflected": 57.3, "program's_estimate_of_the_k_sum's_error_in_the_conductance_percent": 0.9}}, "clean_boundary's_specific_resistance_fOhm_m2": {"r²SCAN": 0.525, "PBEsol": 0.543, "LAK": 0.502}, "added_resistance_fOhm_m2": {"r²SCAN": 0.037, "PBEsol": 0.014, "LAK": 0.06}, "added_as_percent_of_the_clean": {"r²SCAN": 7, "PBEsol": 3, "LAK": 12}, "agreement": "The change is within our margin of 3% in some of the methods.", "in_r²SCAN": {"guest's_neighbours_within_1.25_times_its_shortest_bonds_A": {"Rh": [1.96, 2.0, 2.0, 2.03]}, "widening_over_the_clean_boundary_A": 0.3, "grains'_slide_from_the_start_A": 0.5, "largest_change_in_a_distance_under_3.5_A_from_the_start_A": 0.51, "guest's_Bader_charge_e": -0.88}, "notes_on_the_results": {"doubts": ["From its start at the searched site the grains slid by 0.5 Å, and neighbours' distances changed by up to 0.5 Å. So the boundary has changed its form, and the added resistance includes that.", "The methods differ by more than twofold on what the guest adds, so its size is unsettled.", "In r²SCAN and PBEsol and LAK this cell or the clean one lacks the second, refined self-consistent run, so their difference is less sure.", "In the transmission's longer slab r²SCAN leaves a force of 0.12 eV/Å on a relaxed atom."]}}], "the_boundary": {"about": "In r²SCAN, for the clean boundary in the periodic bicrystal. A bond joins atoms within 3.24 Å. An atom is disturbed if its neighbours lie, as a root mean square, over a tenth of the shortest bond from their places in either grain.", "lattice_constants_A": [3.801, 3.801, 3.801], "energy_J_m2": 1.458, "excess_volume_A3_per_A2": 0.35, "repeat's_area_A2": 22.8, "the_boundary's_plane_is": "a glide plane", "disturbed_atoms_per_nm2": 35.0, "net_bonds_missing_per_nm2": 26.3, "shortest_distances_A": {"bicrystal": {"Rh–Rh": 2.45}, "bulk": {"Rh–Rh": 2.69}}}, "structure_at_4.38_guests_per_nm2": {"guest's_place_among_the_atoms_between_counted_from_0": 15, "repeat_in_the_plane_A": [[3.8006, 0.0, 0.0], [0.0, 6.0093, 0.0]], "lower_crystal": {"fills_the_heights_below_A": 2.583, "vectors_A": [[-3.8006, 0.0, 0.0], [0.0, -6.0093, 0.0], [1.9003, -1.8028, 0.6009]], "atoms_A": [["Rh", -0.004, 4.511, 5.888]]}, "atoms_between_A": [["Rh", 1.895, 1.505, 2.893], ["Rh", -0.006, 5.713, 3.479], ["Rh", 1.893, 3.906, 4.09], ["Rh", -0.007, 2.099, 4.692], ["Rh", 1.896, 0.303, 5.289], ["Rh", -0.001, 4.503, 5.878], ["Rh", 1.893, 2.707, 6.5], ["Rh", -0.002, 0.902, 7.103], ["Rh", 1.905, 5.112, 7.669], ["Rh", 3.781, 3.302, 8.313], ["Rh", 1.881, 1.497, 8.907], ["Rh", 0.0, 5.714, 9.478], ["Rh", 1.874, 3.89, 10.012], ["Rh", 3.701, 2.242, 10.789], ["Rh", 1.987, 0.125, 11.237], ["O", 0.741, 1.196, 12.31], ["Rh", 2.059, 3.726, 12.533], ["Rh", 0.022, 5.519, 13.109], ["Rh", 2.011, 1.453, 13.828], ["Rh", 0.103, 3.23, 14.369], ["Rh", 1.999, 4.99, 14.952], ["Rh", 0.076, 0.793, 15.572], ["Rh", 1.998, 2.607, 16.171], ["Rh", 0.103, 4.41, 16.775], ["Rh", 2.009, 0.199, 17.365], ["Rh", 0.101, 1.999, 17.968], ["Rh", 2.0, 3.802, 18.572], ["Rh", 0.106, 5.599, 19.167], ["Rh", 2.001, 1.395, 19.77], ["Rh", 0.1, 3.198, 20.369], ["Rh", 1.998, 5.004, 20.968]], "upper_crystal": {"fills_the_heights_above_A": 21.273, "vectors_A": [[3.8006, 0.0, 0.0], [0.0, 6.0093, 0.0], [-1.9003, 1.8028, 0.6009]], "atoms_A": [["Rh", 0.1, 2.001, 17.968]]}}, "run_times": ["r²SCAN relaxation between two leads, in our DFT code (54 atoms): 8 s on one H200.", "r²SCAN relaxation of a bicrystal and its third vector, in our DFT code, 2 runs (152 to 153 atoms): 80 to 374 s each on 32 vCPUs (AMD EPYC, Intel Xeon).", "r²SCAN relaxation between two leads, in our DFT code, 2 runs (55 to 217 atoms): 117 to 1,115 s each on 32 vCPUs (AMD EPYC 9755, Intel Xeon).", "r²SCAN transmission in our DFT code (321 atoms): 485 s on one H100.", "PBEsol transmission in our DFT code (321 atoms): 485 s on one H100.", "LAK transmission in our DFT code, 2 runs (80 to 321 atoms): 40 to 370 s each on one H100.", "r²SCAN transmission in our DFT code, 2 runs (80 to 81 atoms): 823 to 938 s each on 32 vCPUs (AMD EPYC, AMD EPYC 9755).", "PBEsol transmission in our DFT code, 2 runs (80 to 81 atoms): 265 to 2,435 s each on 32 vCPUs (AMD EPYC, Intel Xeon).", "r²SCAN relaxation of a bicrystal and its third vector, in our DFT code, 2 runs (38 to 39 atoms): 21 to 177 s each on 16 vCPUs (AMD EPYC, Intel Xeon 6975P-C).", "LAK transmission in our DFT code (81 atoms): 577 s on 32 vCPUs (AMD EPYC)."]}